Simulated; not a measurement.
{"property": "capture of carriers at a defect's level", "host": "β-Si₃N₄", "formula": "Si3N4", "space_group": "P6_3/m", "defect": "C on a site of Si next to Hf on a site of Si", "symbol": "C_Si–Hf_Si", "level": "(-2/-3)", "series": ["Capture at the levels of C_Si–Hf_Si in β-Si₃N₄", "Capture at the (-2/-3) level of C_Si in β-Si₃N₄, alone and with a neighbouring defect", "Capture at the (-2/-3) level of Hf_Si in β-Si₃N₄, alone and with a neighbouring defect"], "method": "Every value is calculated by DFT, and not measured, in our plane-wave PAW DFT code. Each is under its method's name: the screened hybrid HSE06; DD-r²SCAN, which is r²SCAN with a share of 1/ε∞ = 0.248 of unscreened exact exchange; the middle-range hybrid HISS; or plain r²SCAN, whose gap is too narrow. The cell has 168 sites, on r²SCAN's lattice, with one mean-value k-point and smooth cutoffs centred on 480 eV (HSE06 and HISS) and 510 eV (DD-r²SCAN and r²SCAN). Each charge's start came from a search of many sites, shapes and spins in r²SCAN and HSE06, on an earlier build. HSE06 relaxed those starts. To find two states that a downhill path joins, one charge's structure is then given the other charge and relaxed. Each method relaxed both states at those spins, and followed each along the line through the minima, with closed shells kept unpolarised. Lower electronic states were searched for at both minima's structures, and not at the other points. The points take a looser SCF tolerance than the default, which moved a test's energy by under 0.2 meV. Where the carrier leaves its orbital on the defect, the difference of the two curves is extended as a straight line. Levels have Kumagai and Oba's correction (Phys. Rev. B 89, 195205), and count from that method's own band edges. The ions beyond the cell are added, as a second vibration that a point charge displaces, to the relaxation energies, Huang–Rhys factors, light, barriers and cross-sections. Cross-sections follow Alkauskas, Yan and Van de Walle (Phys. Rev. B 90, 075202), on each method's anharmonic curves. All take HSE06's electron–phonon coupling with the bands within 26 meV of the edge, uncorrected for the cell's charge, and a point charge's Sommerfeld factor at HSE06's harmonic mean mass. That analysis is by our own code. There is no spin–orbit coupling, dispersion term, vibrational entropy or narrowing of the gap by vibrations.", "lab_check": {"result": "This kind missed most of the marks that were set before it was compared with measurements. Only its levels passed. The figures are HSE06's, mostly for Si, Ge and GaN, and no gate oxide or silicon nitride was checked.", "levels": "Passed in HSE06 and DD-r²SCAN, and missed in the other two. 55 of 57 were found, and missed by 0.13 eV on average (10% of the gap), and by up to 0.67. DD-r²SCAN's missed by 0.13, HISS's by 0.18 and r²SCAN's by 0.28. Differences within a host missed by 0.14 eV, which is 90% of their mean size, though those over 0.2 eV had the right sign in 93% of pairs. The only three in oxides (Ga₂O₃ and ZnO) were all about 0.4 eV too shallow (34 to 71% of their depth). HSE06's gaps of GaN and AlN are 8% too narrow, and the other hybrids' 5 to 16% too wide. Oxides' gaps may be further off.", "relaxation_energies": "Missed. 20 were too large by 0.17 eV on average (53% of the measured mean), as an offset and not a factor, and the other hybrids' were larger still. In GaN about 0.07 eV of that comes from how the measured ones are defined. Changes within a host were good to 28%, and those over 0.1 eV had the right sign in 96% of pairs. Ten phonon energies were 37% too low, largely as they leave out the ions beyond the cell.", "light": "Missed. All 16 energies were too low, by 0.45 eV on average (17%; DD-r²SCAN's missed by 12% and HISS's by 11%) and by up to 1.3 in ZnO, though changes over 0.2 eV within a host all had the right sign. Ten widths in GaN were within 11% on average, but their order was unreliable.", "cross_sections": "Missed badly. 30 of 44 got a value. The 16 that release under three times their relaxation energy were off by a median factor of 10, and by up to 10⁵. The other 14 were off by a median factor of about 6,000, and by up to 10¹⁰ or more, nearly all too low, as were all 7 at attractive centres.", "barriers": "Missed. The cross-sections' own had a value for only 11, which missed by 0.02 eV on average, or as much as their size. Of the 16 classical barriers on the curves, 8 were under 0.1 eV, and the rest were 0.12 to 2.3 eV. So a high barrier or a small cross-section here doesn't show that the real capture is slow."}, "known_error": "A random sample, of 69 levels of 25 defects, was repeated in HSE06 in a cell about twice as large, at one k-point. In gaps over 2 eV the levels moved by 0.3% of the gap on average, the relaxation energies by 1.5% of their mean and the barriers by 5% of theirs. In narrower gaps those were 1.3%, 7% and 27%, the last mostly in a few cases. Cross-sections typically moved under twofold, but at worst by over 10⁵ (in Ge). By the later, fuller set of those repeats, about one in nine distances between the minima, and one in seven Huang–Rhys factors, moved by 10% or more. Searching 26 crossings in all coordinates changed their barriers by about 20% of their mean, and lowered 5 by over 0.1 eV. In a small cell, VASP's HSE06 repeated 172 sums of the two relaxation energies to 0.3% of their mean in the wider gaps, and to 0.5% in the narrower. In one more it ended in another electronic state, and was 55% higher. A barrier that rests on an extended curve is rough. Searching 61 defects again, with three times the random moves, found a lower state at 7 of their 183 stable charges (4%).", "definitions": "Q is the mass-weighted distance along the straight line from the higher charge's minimum (x = 0) to the lower's (x = 1). A charge's relaxation energy is its energy at the other's structure above its own minimum. Its phonon energy is from the cell's curvature along Q about that minimum, and its Huang–Rhys factor counts the phonons in its relaxation. A barrier on the curves is the least classical energy at which the two states meet, with the carrier at its band's edge. Tunnelling or a crossing off the line can make a real activation energy far lower, and a repulsive centre's field adds to it. Marcus's is (released − λ)²/4λ, for the mean relaxation energy λ, where the two are within twofold. A capture is inverted if it releases more than the final charge's relaxation energy. Light's energies are vertical ones, between the level and that band's edge. They're given where they lie in the gap and both charges keep the carrier on the defect, and don't show that it glows. A width is at half height, for a Gaussian. It takes one vibration along the line for all those in the cell, and so is narrower than they would give wherever soft and stiff ones both take part. A cross-section is for direct capture by many phonons alone, into one final structure, and is the coefficient over √(3kT/m), with the density-of-states mass. It leaves out capture through excited or hydrogen-like states, other vibrations, Auger capture and light, so a real one can be far larger. The carrier is taken to be in its band, though many oxides trap holes by themselves. A host's atom between the sites, with an empty site beside it, has sometimes just swung aside by about 1 Å, with its bonds whole. A small v is a vacancy.", "notes_with_values_in_HSE06_unless_they_name_another_method": ["Some of these results are doubtful; see the notes after them."], "band_gap_eV": {"HSE06": 5.77, "DD-r²SCAN": 6.95, "HISS": 6.62, "r²SCAN": 4.99}, "level_above_valence_band_eV": {"HSE06": 4.68, "DD-r²SCAN": 5.19, "HISS": 5.21, "r²SCAN": 3.99}, "distance_between_the_minima_u½Å": {"HSE06": 1.26, "DD-r²SCAN": 1.25, "HISS": 1.24, "r²SCAN": 1.24}, "longest_move_of_an_atom_Å": {"HSE06": 0.14, "DD-r²SCAN": 0.14, "HISS": 0.13, "r²SCAN": 0.14}, "part_of_each_relaxation_energy_from_ions_beyond_the_cell_eV": 0.21, "states": [{"charge": -2, "net_spin_μB": 0, "structure_in_HSE06": "One C lies between the sites, with 2 N at 1.30 to 1.37 Å and 1 Si at 2.02 Å. One Hf lies 0.72 Å from a 4-fold site of Si, with 5 N at 2.02 to 2.29 Å. A 4-fold site of Si is empty, 1.76 Å from the C and 2.30 Å from the Hf. Those two atoms are 3.19 Å apart.", "relaxation_energy_eV": {"HSE06": 0.9, "DD-r²SCAN": 0.97, "HISS": 1.0, "r²SCAN": 0.86}, "phonon_energy_meV": {"HSE06": 60, "DD-r²SCAN": 64, "HISS": 65, "r²SCAN": 60}, "Huang_Rhys_factor": {"HSE06": 13.0, "DD-r²SCAN": 14.0, "HISS": 14.0, "r²SCAN": 13.0}}, {"charge": -3, "net_spin_μB": 1, "structure_in_HSE06": "One C lies between the sites, with 2 N at 1.38 to 1.42 Å and 1 Si at 1.93 Å. One Hf lies 0.75 Å from a 4-fold site of Si, with 5 N at 2.03 to 2.33 Å. A 4-fold site of Si is empty, 1.79 Å from the C and 2.26 Å from the Hf. Those two atoms are 3.17 Å apart.", "relaxation_energy_eV": {"HSE06": 0.83, "DD-r²SCAN": 0.9, "HISS": 0.93, "r²SCAN": 0.8}, "phonon_energy_meV": {"HSE06": 59, "DD-r²SCAN": 63, "HISS": 64, "r²SCAN": 58}, "Huang_Rhys_factor": {"HSE06": 12.0, "DD-r²SCAN": 13.0, "HISS": 13.0, "r²SCAN": 12.0}}], "electron_capture": {"reaction": "C_Si–Hf_Si(-2) + e⁻ → C_Si–Hf_Si(-3)", "centre": "repulsive", "energy_released_eV": {"HSE06": 1.09, "DD-r²SCAN": 1.76, "HISS": 1.41, "r²SCAN": 1.0}, "barrier_rests_on_an_extended_curve_in": "DD-r²SCAN", "barrier_on_the_curves_eV": {"HSE06": 0.02, "HISS": 0.08, "r²SCAN": 0.02}, "Marcus's_barrier_eV": {"HSE06": 0.01, "DD-r²SCAN": 0.18, "HISS": 0.05, "r²SCAN": 0.01}, "emitted_light_eV": {"HSE06": 0.26, "DD-r²SCAN": 0.86, "HISS": 0.49, "r²SCAN": 0.2}, "its_width_at_0_K_eV": {"DD-r²SCAN": 0.6}, "absorbed_light_that_frees_the_carrier_eV": {"HSE06": 1.99, "DD-r²SCAN": 2.73, "HISS": 2.41, "r²SCAN": 1.87}, "doubts_on_the_cross_section": "A point charge overstates the repulsion of so heavy or weakly screened a carrier.", "direct_multiphonon_cross_section_at_300_K_cm²": {"HSE06": 4.8e-20, "DD-r²SCAN": 1.4e-21, "HISS": 1.9e-20, "r²SCAN": 5.5e-20}, "its_range_among_the_hybrids_in_decades": 1.5, "in_HSE06": {"coupling_eV_per_u½Å": 0.046, "coupling_taken_at": "C_Si–Hf_Si(-3)", "Sommerfeld_factor_at_300_K": 1.1e-05, "coefficient_at_300_K_cm³_per_s": 6.7e-13, "cross_section_cm²": {"150 K": 1.5e-21, "450 K": 2.5e-19}, "its_activation_energy_near_300_K_eV": 0.11}}, "hole_capture": {"reaction": "C_Si–Hf_Si(-3) + h⁺ → C_Si–Hf_Si(-2)", "centre": "attractive", "energy_released_eV": {"HSE06": 4.68, "DD-r²SCAN": 5.19, "HISS": 5.21, "r²SCAN": 3.99}, "barrier_on_the_curves_eV": {"HSE06": "over 2.5", "DD-r²SCAN": "over 2.5", "HISS": "over 2.5", "r²SCAN": "over 2.5"}, "Marcus's_barrier_eV": {"HSE06": "over 2.5", "DD-r²SCAN": "over 2.5", "HISS": "over 2.5", "r²SCAN": "over 2.5"}, "emitted_light_eV": {"HSE06": 3.77, "DD-r²SCAN": 4.22, "HISS": 4.21, "r²SCAN": 3.12}, "its_width_at_0_K_eV": {"HSE06": 0.62, "DD-r²SCAN": 0.65, "HISS": 0.67, "r²SCAN": 0.61}, "absorbed_light_that_frees_the_carrier_eV": {"HSE06": 5.51, "DD-r²SCAN": 6.09, "HISS": 6.14, "r²SCAN": 4.78}, "doubts_on_the_cross_section": "In HSE06 the capture releases over three times its relaxation energy, where one vibration gives far too little, and other routes usually take over. An attractive centre often captures much faster through its hydrogen-like states.", "direct_multiphonon_cross_section_at_300_K_cm²": {"HSE06": "under 1e-24", "DD-r²SCAN": "under 1e-24", "HISS": "under 1e-24", "r²SCAN": "under 1e-24"}, "in_HSE06": {"coupling_eV_per_u½Å": 0.026, "coupling_taken_at": "C_Si–Hf_Si(-2)", "Sommerfeld_factor_at_300_K": 62.0}}, "agreement_between_methods": {"the_level_lies": {"in the gap's upper half": "HSE06, DD-r²SCAN, HISS and r²SCAN"}, "the_lower_barrier_on_the_curves_is": {"the electron's": "HSE06, DD-r²SCAN, HISS and r²SCAN"}, "the_electron's_capture_is": {"inverted": "HSE06, DD-r²SCAN, HISS and r²SCAN"}, "the_hole's_capture_is": {"inverted": "HSE06, DD-r²SCAN, HISS and r²SCAN"}, "range_of_λ_among_the_hybrids_as_percent_of_its_mean": 10}, "atoms_in_HSE06": {"orbital_that_takes_the_carrier": "By Löwdin's projections at x = 0.5 and one k-point, which can make like atoms differ, it has 44% on C1 (mostly p), 13% on N1 (mostly p), 12% on Hf1 (mostly d) and 6% on N2 (mostly p), and 1% on the half of the atoms that is furthest from the defect.", "bonds_and_near_distances_that_change_most_Å_from_-2_to_-3": ["Si1–C1 2.025 → 1.929", "N1–Hf1 2.118 → 2.031", "N1–C1 1.302 → 1.376", "Si1–N8 1.856 → 1.912", "N2–C1 1.369 → 1.422", "N2–Si2 1.764 → 1.724"], "columns": "atom | place at x = 0, in Å from the defect's middle | move to x = 1, in Å | moments at x = 0 and 1, in μB | Bader charges likewise", "nearest_atoms": ["C1 | 0.59 1.29 0.59 | 0.04 0.01 0.00 | 0.00 0.39 | 0.67 0.14", "Hf1 | 0.08 -1.73 -0.29 | 0.00 0.04 -0.01 | 0.00 0.08 | 2.55 2.52", "N1 | 0.94 0.18 0.01 | -0.04 -0.02 -0.13 | 0.00 0.12 | -1.80 -1.81", "N2 | -0.58 1.46 1.28 | -0.01 -0.01 0.02 | 0.00 0.07 | -1.97 -2.02", "N3 | -1.95 -0.88 -0.29 | -0.02 0.00 0.00 | 0.00 0.01 | -2.24 -2.25", "N4 | -0.69 1.48 -1.87 | -0.06 -0.01 -0.04 | 0.00 0.01 | -2.32 -2.32", "N5 | -0.44 -2.82 1.33 | -0.01 0.02 0.01 | 0.00 0.00 | -2.21 -2.23", "Si1 | 1.99 2.67 1.04 | -0.03 -0.07 0.01 | 0.00 0.04 | 3.15 3.15", "N6 | -0.43 -2.81 -1.93 | 0.00 0.01 -0.01 | 0.00 0.00 | -2.22 -2.24", "Si2 | -0.88 3.19 1.17 | 0.01 -0.05 -0.01 | 0.00 0.03 | 3.18 3.18", "N7 | 2.19 1.80 2.61 | 0.04 0.02 0.05 | 0.00 0.03 | -2.37 -2.39", "N8 | 3.41 3.87 1.17 | 0.00 -0.01 0.01 | 0.00 0.00 | -2.37 -2.36"]}, "curves_in_HSE06": {"columns": "x | Q in u½Å | the cell's energy in eV above its own minimum, of C_Si–Hf_Si(-2) | of C_Si–Hf_Si(-3). Brackets mark a point that the curve leaves out, as one charge's electrons are changing their state there or before it, and a dash one that wasn't obtained.", "points": ["-2.01 | -2.52 | 2.586 | –", "-1.45 | -1.83 | 1.390 | –", "-0.94 | -1.18 | 0.594 | (2.037)", "-0.45 | -0.56 | 0.138 | 1.252", "0.00 | 0.00 | 0.000 | 0.626", "0.25 | 0.31 | 0.043 | 0.359", "0.50 | 0.63 | 0.173 | 0.162", "0.75 | 0.94 | 0.391 | 0.041", "1.00 | 1.26 | 0.697 | 0.000", "1.46 | 1.84 | 1.489 | 0.145", "1.94 | 2.43 | 2.609 | 0.604", "2.43 | 3.04 | 4.052 | 1.401", "2.94 | 3.69 | 5.865 | 2.599"]}, "host_crystal": {"primitive_cell_Å": ["0.0000 0.0000 -2.9061", "3.8027 -6.5865 0.0000", "-7.6055 0.0000 0.0000"], "supercell_matrix": [[0, 2, 1], [0, 1, -1], [-4, -1, 0]], "nearest_image_Å": 13.2, "means_over_directions_in_r²SCAN": {"optical_permittivity": 4.02, "static_permittivity": 7.75, "mean_longitudinal_optical_phonon_meV": 130}, "masses_of_one_band_and_valley_in_HSE06": {"electron": {"density_of_states": 0.71, "harmonic_mean": 0.47}, "hole": {"density_of_states": 1.0, "harmonic_mean": 0.96}}}, "notes_on_the_results": {"notes_with_values_in_HSE06_unless_they_name_another_method": ["In C_Si–Hf_Si(-2), C has left its site.", "In C_Si–Hf_Si(-3), C has left its site."]}, "run_times": ["HSE06 relaxation and search for lower electronic states in our DFT code, 3 runs (168 atoms): 19 to 24 s each on one H100.", "HSE06 in our DFT code: both charges' relaxations, the points of both curves, and the searches for lower electronic states (168 atoms): 128 s on one H100.", "HSE06 relaxation of the perfect supercell, and band edges in the primitive cell, in our DFT code (168 atoms): 27 s on one H200.", "HSE06 electron–phonon couplings with the band edges in our DFT code (168 atoms): 99 s on one H100.", "DD-r²SCAN in our DFT code: both charges' relaxations, the points of both curves, and the searches for lower electronic states (168 atoms): 173 s on one H100.", "DD-r²SCAN relaxation of the perfect supercell, and band edges in the primitive cell, in our DFT code (168 atoms): 17 s on one H200.", "HISS in our DFT code: both charges' relaxations, the points of both curves, and the searches for lower electronic states (168 atoms): 185 s on one H100.", "HISS relaxation of the perfect supercell, and band edges in the primitive cell, in our DFT code (168 atoms): 37 s on one H200.", "r²SCAN in our DFT code: both charges' relaxations, the points of both curves, and the searches for lower electronic states (168 atoms): 590 s on 32 vCPUs (AMD EPYC 9755).", "r²SCAN relaxation of the perfect supercell, and band edges in the primitive cell, in our DFT code (168 atoms): 12 s on 32 vCPUs (AMD EPYC)."]}